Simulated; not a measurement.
{"formula": "TiFe4Sn", "space_group": "F-43m", "property": "Bader charges", "method": {"name": "r²SCAN, with Bader's analysis of the density", "program": "our DFT code", "known_error": "In our tests on over 100 crystals, our DFT code's and VASP's mean charges of an element differed by 0.01 e in the median, and by about 0.3 e at most, in perchlorates, where our DFT code's match a calculation with all the electrons."}, "notes": ["A Bader charge is not an oxidation state: in a salt it's usually smaller, and in an alloy it also counts how the atoms share the space.", "Our own script averages the atoms' charges, and gives any maximum of the density on a bond between two like atoms of a non-metal or metalloid to those atoms.", "Electrons between the atoms, as in an electride, count as an atom's unless the density has a maximum there.", "The values leave out spin–orbit coupling.", "The remaining notes are on the crystal's structure and ground state.", "r²SCAN puts the magnetic metals Cr, Fe and Co too low in energy beside many of their compounds, so one that has been made can seem unstable, most of all where that element is among its competing phases.", "r²SCAN can give a metal moments that are too large, or that the real one lacks, and can choose the wrong order."], "values": {"mean_charges_e": {"Ti": 1.27, "Fe": -0.29, "Sn": -0.11}, "mean_basin_volumes_Å3": {"Ti": 10.9, "Fe": 13.2, "Sn": 19.4}}, "structure": {"cell": {"a": 6.923}, "sites": [["Ti", "4a", 0, 0, 0], ["Fe", "16e", 0.6251, 0.6251, 0.6251], ["Sn", "4c", 0.25, 0.25, 0.25]], "relaxed_in": "r²SCAN", "starting_structure": "a calculated one from the Alexandria database"}, "ground_state": {"method": "r²SCAN", "program": "our DFT code", "energy_above_hull_meV_per_atom": 6, "magnetic_order": "ferrimagnetic"}, "run_times": {"this_property": ["Our DFT code, r²SCAN single point with Bader charges (6 atoms, 10×10×10 k-mesh, spin-polarised): 50 s on 4 vCPUs (AMD EPYC)."]}}